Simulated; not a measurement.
{"property": "hyperfine couplings of a paramagnetic defect, as ESR and ENDOR would see them", "host": "rutile SnO₂", "formula": "SnO2", "defect": "Ru on a site of Sn", "symbol": "Ru_Sn", "charge": 0, "spin_S": "1", "method": "Every coupling is calculated by DFT, and not measured, in the plane-wave PAW program VASP 6.6.1 (a patched build), with the tensors as in Szász, Hornos, Marsman and Gali (Phys. Rev. B 88, 075202). Each is under its method's name: the screened hybrid HSE06; DD-PBE0, an unscreened hybrid with a share of 1/ε∞ = 0.243 of exact exchange (with ε∞ from r²SCAN in our DFT code); the meta-GGA r²SCAN; or the GGA PBEsol. With less exact exchange a trapped carrier tends to spread further. The cell has 120 sites, on r²SCAN's lattice from our DFT code, with the Γ point alone, a cutoff of 400 eV and the PAW files O, Ru_sv_GW and Sn_d_GW. The starting structure and the spin came from an earlier search over sites, shapes and spins, in r²SCAN and HSE06 in our DFT code. HSE06 relaxed it at that spin, aiming at forces under 0.05 eV/Å. Each method was then made self-consistent at that one structure and spin, from HSE06's orbitals. The contact term includes VASP's perturbative term for the core's polarisation at O and Ru, which VASP finds with a GGA's potential in every method. It leaves out the frozen core's polarisation at Sn. No zero-field splitting is given, since this method can't give one for spins on heavier atoms or on separate anions. The calculation is scalar-relativistic, with no spin–orbit coupling, and so has no g shift and no orbital term. It has no vibrations either. Nuclear spins, moments and abundances are from EasySpin's table, after Stone (IAEA INDC(NDS)-0658 and 0650).", "lab_check": "For transition-metal guests' own nuclei, the method missed its check against 28 measured couplings: HSE06's median error in a coupling's size was 39%, with 8 within 30%. DD-PBE0's was 39%, r²SCAN's 51% and PBEsol's 48%. Even the 16 d³ and d⁵ ions of V to Fe, which have little orbital moment, were all too small in size in HSE06, by 30 to 57%. The 5 d⁷ and d⁸ ions of Co, Ni and Cu, whose orbital term is left out, were all too large, by 15 to 216%. For nuclei other than transition-metal guests' own, the method passed its check against 73 measured couplings of 45 centres: HSE06's median error in a coupling's size was 7%, with 65 within 30%. DD-PBE0's was 7%, r²SCAN's 10% and PBEsol's 19%. HSE06's median error in 16 measured quadrupole couplings' sizes was 8%, and 58 of 71 centres had the point group of their source's model. Signs weren't checked, and many of the measured values were read from abstracts or from others' tables. Another 8 measured centres have no finished calculation.", "known_error": "In tests in HSE06 on a few centres, the largest coupling of the atom with the most spin changed by up to 7% in a cell twice as large (5 centres, in SiC, AlN, Si₃N₄ and HfO₂), by up to 3% with a higher cutoff and finer grids (9 centres), and by under 1% when relaxed further (10). In the first two of those tests, weaker couplings changed by up to 11% and 6%. All of those were at the Γ point. For five more centres in smaller cells of InGaZnO₄, In₂O₃ and ZnO, three of them at a mean-value point, the higher cutoff and finer grids changed none by over 4%. In narrower gaps the spin reaches further, and the errors are larger: for Se⁺ in Si, in PBEsol, 512 sites on a mesh changed the nearest Si's coupling by about 20%, and a weaker one by over a factor of two. Each PAW file was tested on a few small radicals or free ions, against all-electron X2C in PySCF in the same functional, with the coupling's operator by our own code. Each isotope below has VASP's error in a for the worst test with s-like spin, and for the worst with pure p or d spin, whose a comes from polarisation alone, where there was such a test. Those errors are percentages of the all-electron HSE06 value, and a positive one lies on the side away from zero. With p or d spin, much of r²SCAN's and PBEsol's difference from HSE06 in a is this error in the core's treatment, so b and the atoms' spins compare the functionals more fairly. The field gradients weren't tested in that way. Quadrupole couplings of B, Zn, Ga, Ge and In may be somewhat off. Searching 47 defects again, with three times the random moves, found a state that was over 0.1 eV lower at 5 of their 154 stable charges (3%), all in oxides.", "definitions": "Couplings are for H = S·A·I, with the state's whole spin S, and include the sign of the isotope's magnetic moment. The isotropic part a is the contact term. The axial part b is half of the dipolar principal value of largest size, so an axial tensor has a + 2b along its axis and a − b across it. At g = 2, 28.0 MHz splits a line by 1 mT. Vzz is the electric field gradient's principal value of largest size, and η is |Vxx − Vyy|/|Vzz|. In the methods other than HSE06, b and Vzz are from the principal values whose axes lie nearest to HSE06's. An atom's spin is the net spin, in electrons, of all the space that is nearer to it than to any other atom, so a vacancy's is shared among its neighbours. The parts by angular momentum are those within its PAW sphere, which misses much of a diffuse orbital and can take in some of a neighbour's. Places are in Å from the defect's middle. They and the axes are in the Cartesian frame of the primitive cell below. A small v is a vacancy.", "notes": ["Spin lies in the d shell of Ru. Except in high-spin d⁵ and octahedral d³, the missing orbital term can change its couplings by up to a factor of three, or even their sign.", "The quadrupole coupling of Ru may be somewhat off, through its PAW file."], "structure_in_HSE06": {"in_words": "One Ru lies on a 6-fold site of Sn, with 6 O at 1.98 to 2.01 Å.", "atoms_as_element_x_y_z_spin": ["Ru 0.00 0.00 0.00 1.56", "O -1.40 -1.40 0.00 0.09", "O 1.40 1.40 0.00 0.09", "O -0.90 0.90 -1.56 0.06", "O 0.90 -0.90 -1.56 0.06", "O -0.90 0.90 1.56 0.06", "O 0.90 -0.90 1.56 0.06"]}, "spin_on_all_atoms_by_element": {"HSE06": {"O": 0.43, "Ru": 1.56, "Sn": 0.0}, "DD-PBE0": {"O": 0.43, "Ru": 1.56, "Sn": 0.0}, "r²SCAN": {"O": 0.51, "Ru": 1.49, "Sn": 0.0}, "PBEsol": {"O": 0.6, "Ru": 1.41, "Sn": -0.01}}, "isotopes": {"¹⁰¹Ru": {"I": "5/2", "γ/2π_MHz/T": -2.195, "Q_barn": 0.46, "natural_abundance_percent": 17.06, "tests_on_radicals": {"with pure d spin": {"all_electron_a_in_HSE06_MHz": 149, "VASP's_error_percent": {"HSE06": 1, "r²SCAN": 4, "PBEsol": 0}}}}, "¹¹⁹Sn": {"I": "1/2", "γ/2π_MHz/T": -15.966, "natural_abundance_percent": 8.59, "tests_on_radicals": {"with s-like spin": {"all_electron_a_in_HSE06_MHz": -4108, "VASP's_error_percent": {"HSE06": -2, "r²SCAN": -3, "PBEsol": 4}}, "with pure p spin": {"all_electron_a_in_HSE06_MHz": -1134, "VASP's_error_percent": {"HSE06": -9, "r²SCAN": -22, "PBEsol": 8}}, "VASP's_error_in_b_in_HSE06_percent": 0}}, "¹⁷O": {"I": "5/2", "γ/2π_MHz/T": -5.774, "Q_barn": -0.0256, "natural_abundance_percent": 0.038, "tests_on_radicals": {"with s-like spin": {"all_electron_a_in_HSE06_MHz": -275, "VASP's_error_percent": {"HSE06": 3, "r²SCAN": 15, "PBEsol": 6}}, "with pure p spin": {"all_electron_a_in_HSE06_MHz": -58.8, "VASP's_error_percent": {"HSE06": 5, "r²SCAN": 69, "PBEsol": 19}}, "VASP's_error_in_b_in_HSE06_percent": 2}}}, "about_the_shells": "No symmetry was imposed on the runs. The approximate point group has those of the crystal's operations that keep the nearby atoms within 0.07 Å (0.2 Å in a flexible network, if its bonds match), and the main spins and their couplings within 15%, in HSE06 or on a mesh if one was run. Spins and tensors are averaged over it, since the supercell and its k-point often have less symmetry than the defect. Where they split like nuclei by more than that, the group found is too low. A shell is the nuclei of one element that lie about as far from the defect's middle and whose principal values match within about 5% of the largest, by symmetry or by chance. Its values are their mean, and its place, neighbours and axis are those of one of them. Only the defect's own atoms, those with the most spin and the most strongly coupled are given, and none that lies nearly as close to the defect's image in the next cell. The values are for one frozen structure, whose spin can be gathered on fewer atoms than ESR finds. A real centre that hops or tunnels between like distortions shows their average, and one on another of the host's sites may differ.", "approximate_point_group": "D2h", "shells": [{"nucleus": "¹⁰¹Ru", "count": 1, "role": "the defect's own and the one with the most spin in HSE06", "place_Å": "0.00 0.00 0.00", "neighbours": "6 O at 1.98 to 2.01 Å", "spin_on_each_atom": {"HSE06": 1.564, "DD-PBE0": 1.562, "r²SCAN": 1.493, "PBEsol": 1.407}, "spin_in_its_sphere_in_HSE06": {"s": 0.006, "p": 0.005, "d": 1.526, "f": 0.001}, "isotropic_a_MHz": {"HSE06": 80.0, "DD-PBE0": 82.3, "r²SCAN": 81.2, "PBEsol": 56.0}, "core's_part_of_a_in_HSE06_MHz": 21.9, "axial_b_MHz": {"HSE06": -19.2, "DD-PBE0": -19.2, "r²SCAN": -17.2, "PBEsol": -16.4}, "principal_values_in_HSE06_MHz": [99.4, 99.0, 41.6], "axis_of_b_in_HSE06": "0.71 0.71 0.00", "quadrupole_coupling_eQVzz/h_MHz": {"HSE06": 199, "DD-PBE0": 199, "r²SCAN": 180, "PBEsol": 156}, "η_in_HSE06": 0.04}, {"nucleus": "¹¹⁹Sn", "count": 2, "place_Å": "0.00 0.00 3.19", "from_the_nearest_atom_with_the_most_spin_Å": 3.19, "neighbours": "6 O at 2.06 to 2.07 Å", "spin_on_each_atom": {"HSE06": -0.002, "DD-PBE0": -0.002, "r²SCAN": -0.003, "PBEsol": -0.006}, "spin_in_its_sphere_in_HSE06": {"s": -0.003, "p": -0.001, "d": -0.001}, "isotropic_a_MHz": {"HSE06": 64.0, "DD-PBE0": 62.8, "r²SCAN": 124, "PBEsol": 239}, "axial_b_MHz": {"HSE06": 0.97, "DD-PBE0": 0.97, "r²SCAN": 1.14, "PBEsol": 1.47}, "principal_values_in_HSE06_MHz": [65.9, 63.1, 62.9], "axis_of_b_in_HSE06": "0.71 -0.71 0.00"}, {"nucleus": "¹¹⁹Sn", "count": 4, "place_Å": "2.36 2.36 -1.60", "from_the_nearest_atom_with_the_most_spin_Å": 3.7, "neighbours": "6 O at 2.05 to 2.10 Å", "spin_on_each_atom": {"HSE06": 0.003, "DD-PBE0": 0.003, "r²SCAN": 0.003, "PBEsol": 0.003}, "spin_in_its_sphere_in_HSE06": {"s": 0.001, "p": 0.001, "d": 0.002}, "isotropic_a_MHz": {"HSE06": -21.5, "DD-PBE0": -22.0, "r²SCAN": -27.1, "PBEsol": -19.2}, "axial_b_MHz": {"HSE06": -2.16, "DD-PBE0": -2.17, "r²SCAN": -2.14, "PBEsol": -2.24}, "principal_values_in_HSE06_MHz": [-25.8, -19.5, -19.2], "axis_of_b_in_HSE06": "0.58 0.58 -0.57"}, {"nucleus": "¹¹⁹Sn", "count": 4, "place_Å": "2.36 -2.36 1.59", "from_the_nearest_atom_with_the_most_spin_Å": 3.7, "neighbours": "6 O at 2.06 to 2.07 Å", "spin_on_each_atom": {"HSE06": 0.0, "DD-PBE0": 0.0, "r²SCAN": 0.0, "PBEsol": 0.001}, "spin_in_its_sphere_in_HSE06": {"s": -0.001, "p": -0.001}, "isotropic_a_MHz": {"HSE06": 14.8, "DD-PBE0": 14.2, "r²SCAN": 19.3, "PBEsol": -25.2}, "axial_b_MHz": {"HSE06": 0.46, "DD-PBE0": 0.45, "r²SCAN": 0.47, "PBEsol": 0.52}, "principal_values_in_HSE06_MHz": [15.7, 14.4, 14.2], "axis_of_b_in_HSE06": "-0.59 0.59 0.56"}, {"nucleus": "¹⁷O", "count": 4, "place_Å": "0.90 -0.90 1.56", "from_the_nearest_atom_with_the_most_spin_Å": 2.01, "neighbours": "1 Ru at 2.01 Å and 2 Sn at 2.07 Å", "spin_on_each_atom": {"HSE06": 0.058, "DD-PBE0": 0.058, "r²SCAN": 0.067, "PBEsol": 0.084}, "spin_in_its_sphere_in_HSE06": {"s": 0.001, "p": 0.042}, "isotropic_a_MHz": {"HSE06": -2.21, "DD-PBE0": -2.1, "r²SCAN": -4.4, "PBEsol": -0.14}, "core's_part_of_a_in_HSE06_MHz": 3.7, "axial_b_MHz": {"HSE06": -5.81, "DD-PBE0": -5.82, "r²SCAN": -6.18, "PBEsol": -6.8}, "principal_values_in_HSE06_MHz": [-13.8, 4.46, 2.74], "axis_of_b_in_HSE06": "0.71 0.71 0.00", "quadrupole_coupling_eQVzz/h_MHz": {"HSE06": 6.11, "DD-PBE0": 6.09, "r²SCAN": 5.75, "PBEsol": 5.67}, "η_in_HSE06": 0.24}, {"nucleus": "¹⁷O", "count": 2, "place_Å": "1.40 1.40 0.00", "from_the_nearest_atom_with_the_most_spin_Å": 1.99, "neighbours": "1 Ru at 1.99 Å and 2 Sn at 2.10 Å", "spin_on_each_atom": {"HSE06": 0.088, "DD-PBE0": 0.088, "r²SCAN": 0.099, "PBEsol": 0.11}, "spin_in_its_sphere_in_HSE06": {"s": 0.001, "p": 0.054}, "isotropic_a_MHz": {"HSE06": -0.86, "DD-PBE0": -0.79, "r²SCAN": -5.18, "PBEsol": 0.69}, "core's_part_of_a_in_HSE06_MHz": 4.93, "axial_b_MHz": {"HSE06": -4.85, "DD-PBE0": -4.86, "r²SCAN": -5.1, "PBEsol": -5.85}, "principal_values_in_HSE06_MHz": [-10.6, 6.84, 1.14], "axis_of_b_in_HSE06": "0.71 -0.71 0.00", "quadrupole_coupling_eQVzz/h_MHz": {"HSE06": 6.48, "DD-PBE0": 6.45, "r²SCAN": 6.14, "PBEsol": 6.02}, "η_in_HSE06": 0.33}, {"nucleus": "¹⁷O", "count": 4, "place_Å": "1.46 1.46 3.21", "from_the_nearest_atom_with_the_most_spin_Å": 3.81, "neighbours": "3 Sn at 2.05 to 2.06 Å", "spin_on_each_atom": {"HSE06": 0.002, "DD-PBE0": 0.002, "r²SCAN": 0.002, "PBEsol": 0.004}, "spin_in_its_sphere_in_HSE06": {"p": 0.001}, "isotropic_a_MHz": {"HSE06": -0.85, "DD-PBE0": -0.86, "r²SCAN": -0.78, "PBEsol": 1.19}, "core's_part_of_a_in_HSE06_MHz": 0.1, "axial_b_MHz": {"HSE06": -0.34, "DD-PBE0": -0.34, "r²SCAN": -0.36, "PBEsol": -0.4}, "principal_values_in_HSE06_MHz": [-1.52, -0.63, -0.39], "axis_of_b_in_HSE06": "0.25 0.25 0.93", "quadrupole_coupling_eQVzz/h_MHz": {"HSE06": 6.55, "DD-PBE0": 6.53, "r²SCAN": 6.28, "PBEsol": 6.44}, "η_in_HSE06": 0.07}, {"nucleus": "¹⁷O", "count": 8, "place_Å": "0.92 3.83 -1.60", "from_the_nearest_atom_with_the_most_spin_Å": 4.25, "neighbours": "3 Sn at 2.06 to 2.07 Å", "spin_on_each_atom": {"HSE06": 0.002, "DD-PBE0": 0.002, "r²SCAN": 0.003, "PBEsol": 0.004}, "spin_in_its_sphere_in_HSE06": {"p": 0.002}, "isotropic_a_MHz": {"HSE06": -0.69, "DD-PBE0": -0.7, "r²SCAN": -0.91, "PBEsol": -0.38}, "core's_part_of_a_in_HSE06_MHz": 0.15, "axial_b_MHz": {"HSE06": -0.31, "DD-PBE0": -0.32, "r²SCAN": -0.36, "PBEsol": -0.42}, "principal_values_in_HSE06_MHz": [-1.32, -0.41, -0.35], "axis_of_b_in_HSE06": "0.05 0.95 -0.30", "quadrupole_coupling_eQVzz/h_MHz": {"HSE06": 6.65, "DD-PBE0": 6.63, "r²SCAN": 6.38, "PBEsol": 6.51}, "η_in_HSE06": 0.14}], "agreement_between_methods": {"about": "Each is against HSE06. The overlap is 1 − Σ|s − s′|/Σ(|s| + |s′|) over all atoms, and is 1 where their spins are the same. The counts and the mean are over the shells above that have a principal value of 5 MHz or more in HSE06, and the mean is of the changes' sizes, in the principal value whose axis lies nearest to that of HSE06's largest. DD-PBE0 has nearly HSE06's share of exact exchange in this host, so their agreement is little test.", "DD-PBE0": {"overlap_of_the_atoms'_spins": 1.0, "shells_with_the_same_sign_of_a": "6 of 6", "same_strongest_shell": true, "mean_change_in_the_largest_principal_value_percent": 2}, "r²SCAN": {"overlap_of_the_atoms'_spins": 0.96, "shells_with_the_same_sign_of_a": "6 of 6", "same_strongest_shell": false, "mean_change_in_the_largest_principal_value_percent": 35}, "PBEsol": {"overlap_of_the_atoms'_spins": 0.91, "shells_with_the_same_sign_of_a": "4 of 6", "same_strongest_shell": false, "mean_change_in_the_largest_principal_value_percent": 94}}, "host_crystal": {"space_group": "P4_2/mnm", "primitive_cell_Å": ["0.0000 0.0000 3.2007", "4.7596 0.0000 0.0000", "0.0000 4.7596 0.0000"], "supercell_matrix": [[-2, 2, -1], [2, -1, -2], [-2, -2, 1]], "nearest_image_Å": 12.4}, "run_times": ["a rough start in PBEsol or PBEsol+U, an HSE06 relaxation, and the couplings in HSE06 and then in the three other methods, in VASP (120 atoms): 5,004 s on 16 vCPUs (Intel Xeon)."]}